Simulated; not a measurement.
{"formula": "Ba2InAsSe5", "space_group": "Cmc2_1", "property": "lattice thermal conductivity", "of": {"temperature_K": 300}, "method": {"name": "harmonic phonons by finite displacements in r²SCAN+rVV10", "program": "Our DFT code for the forces and phonopy 4.13 for the interpolation, with our own scripts for the force constants and sums", "known_error": "In our tests of r²SCAN, 11 of 136 crystals with a measured structure had an imaginary mode, and in 7 crystals whose lowest mode was at 20i to 73i cm⁻¹, VASP's lay within 9 cm⁻¹ of it."}, "notes": ["Wavevectors q are in the reciprocal axes of the conventional cell. After ≡ comes the shortest equivalent one.", "The remaining notes are on the crystal's structure and ground state.", "The gap in r²SCAN+rVV10 is typically 20 to 30% too narrow, by our tests."], "caution": "Some of these results are doubtful; see the notes after them.", "values": {"conductivity_W_per_m_K": null}, "structure": {"cell": {"a": 4.229, "b": 18.845, "c": 13.047}, "sites": [["Ba", "4a", 0, 0.1144, 0], ["Ba", "4a", 0, 0.1316, 0.3877], ["In", "4a", 0, 0.435, 0.2384], ["As", "4a", 0, 0.2229, 0.6702], ["Se", "4a", 0, 0.0443, 0.627], ["Se", "4a", 0, 0.2832, 0.0411], ["Se", "4a", 0, 0.3064, 0.3191], ["Se", "4a", 0, 0.3495, 0.6913], ["Se", "4a", 0, 0.4974, 0.9087]], "relaxed_in": "r²SCAN+rVV10", "starting_structure": "a calculated one from the Alexandria database"}, "ground_state": {"method": "r²SCAN+rVV10", "program": "our DFT code", "energy_above_hull_meV_per_atom": 36, "magnetic_order": "none"}, "notes_on_the_results": {"notes": ["No conductivity was calculated, since the Boltzmann equation needs every phonon to be real.", "There are imaginary modes at 6 of the 6 wavevectors that were calculated. The lowest calculated mode is 105i cm⁻¹ at the zone-boundary point q = (1, 0, 0) ≡ (0, 1, 0). It has 67% of its kinetic energy on As and 33% on Se, and moves the atoms mostly along a. As moves furthest. So the crystal would distort at 0 K, unless zero-point motion prevents it. Heat can make such a structure stable, which harmonic phonons can't show."]}, "run_times": {"this_property": ["Our DFT code, r²SCAN+rVV10 single point, 145 runs: from 12 s (18 atoms, 64 k-points) to 2.1 min (36 atoms, 32 k-points) on 16 vCPUs, summing to 2.2 h.", "Our DFT code, r²SCAN DFPT permittivity and Born charges with their ground state (18 atoms, 40 k-points, further k-points of its own for the field's response): 3.1 min on 16 vCPUs (Intel Xeon).", "phonopy, phonon spectrum and thermal properties from given force constants (18 atoms): 3 s on 4 vCPUs (AMD EPYC).", "phonopy, phonon density of states from given force constants (18 atoms): 2 s on 4 vCPUs (AMD EPYC).", "Together these used 35 vCPU-hours."]}}